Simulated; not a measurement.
{"formula": "Mg10FeO11", "space_group": "P-1", "property": "dielectric response", "method": {"name": "r²SCAN+U (U = 2.5 eV on Fe) finite displacements for the vibrations and the Born charges, by forces and Berry phases, and HSE06 perturbation theory for the electronic permittivity, at 0 K, in its magnetic order", "program": "dft", "known_error": "In our tests of this method on magnetic insulators in which HSE06 gave a value, most of them with a U, the electronic permittivity was typically 5% from the measured one (12 crystals, whose mean errors reached 10%), and the static one typically 7% (15, many measured at room temperature, whose mean errors reached 21%)."}, "notes": ["The indices and the reflectance, at normal incidence, hold well below the gap and above the vibrations, and the polarisability is by Clausius and Mossotti's relation. A single permittivity is a mean over directions, and the single index and the reflectance follow from the mean electronic permittivity. The principal indices are listed lowest first, and the birefringence is their spread.", "Tensors have x along a and y in the plane of a and b, and a Born tensor is that of the atom at its site's listed position, with a row for each direction of the field. An element's sites are numbered in the structure's order.", "The listed frequencies are harmonic, at Γ and transverse, with each degenerate set given once. Stability away from Γ wasn't calculated.", "The remaining notes are on the crystal's structure and ground state.", "In our tests on oxides, the gap in r²SCAN with a U missed measured ones by 0.5 eV on average, and was about as often too wide as too narrow.", "r²SCAN+U can choose the wrong magnetic order, or give one to a crystal that really has none."], "caution": "Some of these results are doubtful; see the notes after them.", "values": {"static_permittivity": 10.2, "electronic_permittivity": 3.12, "ionic_permittivity": 7.1, "refractive_index": 1.77, "principal_refractive_indices": [1.765, 1.765, 1.767], "birefringence": 0.003, "reflectance_below_the_gap": 0.077, "electronic_polarisability_Å3_per_formula_unit": 20.4, "static_permittivity_tensor": [[10.3, 0, 0.1], [0, 10.3, 0], [0.1, 0, 10.2]], "electronic_permittivity_tensor": [[3.12, 0, 0], [0, 3.12, 0], [0, 0, 3.12]], "born_charges_e": [{"site": "Mg1", "mean": 2.02, "tensor": [[1.98, 0.02, -0.01], [0.02, 2.0, -0.06], [-0.01, -0.07, 2.08]]}, {"site": "Mg2", "mean": 2.01, "tensor": [[2.04, -0.01, 0], [-0.01, 2.0, 0.07], [-0.01, 0.08, 1.98]]}, {"site": "Mg3", "mean": 2.02, "tensor": [[1.97, 0.02, -0.01], [0.01, 2.12, 0.02], [0, 0.02, 1.97]]}, {"site": "Mg4", "mean": 1.99, "tensor": [[1.94, -0.01, 0.05], [-0.01, 1.98, 0.03], [0.04, 0.03, 2.05]]}, {"site": "Mg5", "mean": 1.99, "tensor": [[2.09, -0.02, -0.01], [-0.02, 1.93, -0.05], [-0.01, -0.05, 1.93]]}, {"site": "Fe", "mean": 2.05, "tensor": [[1.99, 0, -0.18], [0, 1.89, -0.04], [-0.17, -0.03, 2.27]]}, {"site": "O1", "mean": -1.99, "tensor": [[-1.98, 0, -0.03], [0.01, -1.96, 0.02], [0.01, 0.05, -2.03]]}, {"site": "O2", "mean": -2.05, "tensor": [[-1.98, -0.01, 0.16], [-0.02, -1.88, 0.02], [0.15, 0.05, -2.27]]}, {"site": "O3", "mean": -2.0, "tensor": [[-1.93, 0.14, 0.02], [0.12, -2.18, 0.05], [0, 0.05, -1.9]]}, {"site": "O4", "mean": -2.0, "tensor": [[-1.98, 0.01, -0.03], [0, -2.01, -0.01], [0.01, -0.05, -2.02]]}, {"site": "O5", "mean": -2.01, "tensor": [[-2.0, -0.02, 0.02], [0.02, -2.03, 0.01], [-0.01, 0, -2.0]]}, {"site": "O6", "mean": -1.99, "tensor": [[-2.13, -0.12, -0.08], [-0.12, -1.9, -0.06], [-0.08, -0.06, -1.94]]}], "infrared_active_frequencies_cm-1": [204, 219, 224, 263, 280, 287, 291, 316, 320, 327, 364, 377, 381, 385, 389, 392, 396, 403, 405, 409, 418, 420, 432, 439, 446, 458, 462, 468, 531, 540, 557, 580, 596], "permittivity_that_each_adds": [0.08, 0.03, 0.01, 0.01, 0.0, 0.0, 0.01, 0.02, 0.03, 0.0, 0.3, 0.33, 1.43, 0.99, 0.95, 0.27, 0.79, 0.08, 1.41, 0.05, 0.06, 0.02, 0.0, 0.01, 0.06, 0.07, 0.01, 0.02, 0.01, 0.01, 0.0, 0.0, 0.0], "other_optical_frequencies_cm-1": [250, 268, 277, 283, 286, 291, 296, 321, 325, 339, 375, 387, 389, 401, 408, 413, 415, 421, 429, 432, 438, 448, 454, 467, 476, 532, 547, 563, 592, 610], "highest_polar_longitudinal_frequency_cm-1": 716}, "structure": {"cell": {"a": 5.175, "b": 6.688, "c": 6.64, "alpha": 107.59, "beta": 104.72, "gamma": 97.42}, "sites": [["Mg", "2i", 0.0914, 0.8166, 0.3627], ["Mg", "2i", 0.1795, 0.6337, 0.7274], ["Mg", "2i", 0.2732, 0.4517, 0.0903], ["Mg", "2i", 0.3663, 0.2734, 0.4557], ["Mg", "2i", 0.4576, 0.0916, 0.8194], ["Fe", "1a", 0, 0, 0], ["O", "1f", 0.5, 0, 0.5], ["O", "2i", 0.0439, 0.9091, 0.6811], ["O", "2i", 0.1398, 0.7204, 0.0474], ["O", "2i", 0.2268, 0.544, 0.4089], ["O", "2i", 0.3167, 0.3613, 0.7717], ["O", "2i", 0.4219, 0.1867, 0.1406]], "relaxed_in": "r²SCAN+U (U = 2.5 eV on Fe)", "starting_structure": "a calculated one from the Alexandria database"}, "ground_state": {"method": "r²SCAN+U", "program": "dft", "energy_above_hull_meV_per_atom": 6, "magnetic_order": "ferromagnetic", "kind_of_order_is_decided_in_this_method": false}, "notes_on_the_results": {"notes": ["Those differ slightly, which adds to the error of any difference between the runs, and can by itself fail a check.", "Perturbation theory here doesn't take r²SCAN with spin, so the electronic permittivity is HSE06's, on the same structure. The field's k-mesh was a little too coarse. So HSE06's response is corrected by half of the change that PBEsol+U shows from that mesh to a converged one, since HSE06's electronic permittivity changed by about that share in our tests. Uncorrected, the mean electronic permittivity is 3.10.", "Of the 7.10 that the ions add to the mean permittivity, 1.43 comes from the vibration at 381 cm⁻¹ (kinetic energy 67% O and 32% Mg), 1.41 from that at 405 cm⁻¹ (51% Mg and 48% O) and 0.99 from that at 385 cm⁻¹ (62% O and 35% Mg). The lowest vibration that adds 0.1 or more is at 364 cm⁻¹ (83% O and 15% Mg), and adds 0.30. The polar vibrations' mean frequency, weighted by what each adds and taken over inverse squares, is 387 cm⁻¹.", "The lowest optical vibration's kinetic energy is 73% Fe and 20% Mg, and the highest one's 73% O and 27% Mg.", "The structure's symmetry forbids piezoelectricity.", "For comparison, the crystal was relaxed again and calculated wholly in PBEsol, with a U of 3.5 eV on Fe. Its volume there is 0.5% larger. Its gap on the k-mesh is then 2.89 eV. That gives a mean electronic permittivity of 3.43 and a static one of 11.0, with the lowest vibration at 195 cm⁻¹. That relaxation, and any run in PBEsol with phonons or Berry phases, count in this record's times, but not in its values.", "The remaining notes are on the crystal's structure and ground state.", "The lowest calculated mixture of competing phases rests on the fitted energy of Fe, with which that metal's compounds are usually off by 0.1 eV for each of its atoms, and seldom by over 0.3. Alloys and other metal-rich compounds of Fe are left out in r²SCAN+U, and one of them might lower the mixture.", "The magnetic order is undecided, since the lowest states are too close to rank with confidence."]}, "run_times": {"this_property": ["r²SCAN+U finite-difference Γ-point phonons with their ground state (22 atoms, 48 k-points, spin-polarised): 62 min on 16 vCPUs (Intel Xeon).", "r²SCAN+U single point with Berry-phase polarisation, 67 runs (22 atoms, 80 k-points, spin-polarised): 24 to 71 s each on 16 vCPUs, summing to 52 min.", "HSE06 single point (22 atoms, 12 k-points, spin-polarised): 3.1 min on 16 vCPUs (Intel Xeon).", "HSE06 DFPT permittivity and Born charges with their ground state (22 atoms, 12 k-points, spin-polarised): 12 min on 16 vCPUs (Intel Xeon).", "PBEsol+U single point, 6 runs (22 atoms, spin-polarised): from 17 s to 24 s (both of those: 36 k-points, light settings) on 4 vCPUs, summing to 2.1 min.", "PBEsol+U single point, 2 runs (22 atoms, 200 k-points, spin-polarised): 27 to 42 s each on 16 vCPUs (Intel Xeon).", "PBEsol+U search for the lowest filling of the orbitals, 3 runs (22 atoms, 12 k-points, spin-polarised, light settings): 12 to 31 s each on 4 vCPUs, summing to 55 s.", "PBEsol+U single point with band energies, 4 runs (22 atoms, 200 k-points, spin-polarised): from 35 s (bands at 21 k-points) to 63 s (bands at 149 k-points) on 16 vCPUs (Intel Xeon), summing to 3.0 min.", "PBEsol+U DFPT permittivity and Born charges with their ground state (22 atoms, 12 k-points, spin-polarised): 72 s on 16 vCPUs (Intel Xeon).", "PBEsol+U DFPT permittivity and Born charges with their ground state (22 atoms, 48 k-points, further k-points of its own for the field's response, spin-polarised): 3.6 min on 16 vCPUs (Intel Xeon).", "PBEsol+U relaxation (22 atoms, 48 k-points, spin-polarised, 5 steps): 20 s on 16 vCPUs (Intel Xeon).", "PBEsol+U DFPT Γ-point phonons, permittivity and Born charges with their ground state (22 atoms, 48 k-points, 128-point k-mesh for the field's response in a reduced basis, spin-polarised): 28 min on 16 vCPUs (Intel Xeon).", "Together these used 44 vCPU-hours."]}}